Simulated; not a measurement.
{"formula": "Li3AgBr4", "space_group": "Pmn2_1", "property": "orbital make-up of the electronic states", "method": {"name": "r²SCAN+rVV10, with Löwdin's projections of the states", "program": "our DFT code", "known_error": "In our tests on 61 crystals, our DFT code and VASP agreed within 0.05 eV on a centre and 1 point on a share nine times in ten, but another choice of orbitals often changes a share by 10 to 60% of itself, and typically moves a centre by 0.1 eV, or by 0.3 for an early metal's d and 0.7 for a metal's p."}, "notes": ["Our DFT code projects the states on free atoms' orbitals, made orthogonal by Löwdin's method, and our own script averages over energy, so counts and shares are approximate.", "A shell's centre is the mean energy of the middle 80% of its filled states, over all its element's atoms, and its marks are the means around their 10% and 90% points. Its count includes its share of the bonds, so a formally empty shell has one too.", "Energies are from the valence-band top, and states are counted down to −12 eV, or −17 for Br 4p. A shell may have gaps between its marks, so its centre is a mean and needn't be a level. Weight in a distant band can pull a mark far out, and the centre too.", "The shares of the highest filled and the lowest empty state are means over any states that are degenerate with them. Those within 0.3 eV can differ, since a flatter band nearby can outweigh that state.", "These states are calculated without spin–orbit coupling, which would split Br 4p.", "The remaining notes are on the crystal's structure and ground state.", "r²SCAN+rVV10 puts Cu's and Ag's filled d levels too high, so such a compound's gap is typically 1 to 2 eV too narrow, and can close."], "caution": "Some of these results are doubtful; see the notes after them.", "structure": {"cell": {"a": 8.37, "b": 7.235, "c": 6.762}, "sites": [["Li", "2a", 0, 0.171, 0], ["Li", "4b", 0.2492, 0.6661, 0.0017], ["Ag", "2a", 0, 0.8345, 0.4986], ["Br", "2a", 0, 0.1861, 0.6294], ["Br", "2a", 0, 0.8379, 0.0994], ["Br", "4b", 0.2377, 0.3412, 0.1307]], "relaxed_in": "r²SCAN+rVV10", "starting_structure": "a calculated one from the Alexandria database"}, "values": {"filled_shells": {"Ag 4d": {"electrons_per_atom": 9.9, "centre_eV": -1.54, "lower_mark_eV": -2.8, "upper_mark_eV": -0.2}, "Br 4p": {"electrons_per_atom": 5.7, "centre_eV": -1.86, "lower_mark_eV": -2.9, "upper_mark_eV": -0.4}}, "shares_within_0.3_eV_of_the_valence_band_top_percent": {"Br 4p": 55, "Ag 4d": 43, "the rest": 2}, "shares_within_0.3_eV_of_the_conduction_band_bottom_percent": {"Br 4p": 8, "the rest": 92}, "shares_of_the_highest_filled_state_percent": {"Br 4p": 62, "Ag 4d": 37, "the rest": 1}, "shares_of_the_lowest_empty_state_percent": {"Br 4p": 5, "the rest": 95}}, "ground_state": {"method": "r²SCAN+rVV10", "program": "our DFT code", "energy_above_hull_meV_per_atom": 28, "magnetic_order": "none"}, "notes_on_the_results": {"notes": ["The rest of the states lies in shells that aren't named, such as most elements' outer s, or in no orbital, as between the atoms. At the conduction-band bottom it is so large that the named shells are a poor description. Most metals' empty p shells aren't projected on, so their neighbours' counts and shares take in part of that weight."]}, "run_times": {"this_property": ["Our DFT code, r²SCAN+rVV10 single point with density of states (16 atoms, 48 k-points, 448-point k-mesh for the density of states): 49 s on 16 vCPUs (Intel Xeon)."]}}